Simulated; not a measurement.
{"formula": "Rh3P2", "space_group": "P-4m2", "property": "optical response and colour of a metal", "method": {"name": "r²SCAN", "program": "dft", "known_error": "In our tests on 21 metals, its reflectance near 633 nm missed the measured one by 4 percentage points in the median, but by 19 to 28 in copper, TiN and AuAl₂, and in an earlier test by 38 in VN."}, "notes": ["The spectrum is that of independent particles, without local fields or spin–orbit coupling. The free electrons' damping isn't calculated, but taken as 0.1 eV. The transitions between bands are smeared by 0.1 eV, and their lifetimes, which would smooth peaks and dips, are left out.", "A reflectance is a flat surface's at normal incidence, and the colour is that of its mirror reflection in daylight. They and ε are means over polarisations. The film is free-standing and has that mean ε, and the sunlight is AM1.5G. The sphere is far smaller than the wavelength, and a value for a range is a mean over photon energy.", "The lowest plasmon is taken as the first energy at which ε₁ rises through zero with an ε₂ under 2, or under 5 if that zero is sharp. The strongest peak of energy loss can lie far higher. Over 8 eV ε₁ often grazes zero, so the plasmon can be many eV wide, and another zero could have counted. Its energy hasn't been tested against measurement."], "structure": {"cell": {"a": 3.344, "c": 6.207}, "sites": [["Rh", "1a", 0, 0, 0], ["Rh", "2g", 0, 0.5, 0.3683], ["P", "2g", 0, 0.5, 0.7442]], "relaxed_in": "r²SCAN", "starting_structure": "a calculated one from the Materials Project"}, "values": {"unscreened_plasma_energy_of_free_electrons_eV": 3.68, "least_unscreened_plasma_energy_over_polarisations_eV": 3.47, "polarisation_of_plasmon_and_onset": "along c", "lowest_plasmon_eV": 21.33, "interband_onset_eV": null, "reflectance_percent": {"450 nm": 53, "550 nm": 50, "633 nm": 48, "650 nm": 48}, "permittivity_at_633_nm": {"ε1": 13, "ε2": 19}, "interband_ε2": {"0.5 eV": 50, "0.75 eV": 37, "1 eV": 23, "1.25 eV": 15, "1.5 eV": 14, "2 eV": 19, "3 eV": 20, "5 eV": 9.5}, "colour_CIELAB": {"L*": 76, "a*": 0, "b*": -3, "C*": 3}, "sunlight_absorbed_by_an_opaque_piece_percent": 49, "daylight_through_a_10_nm_film_percent": 20, "width_of_hyperbolic_range_eV": 0.0, "absorption_of_a_small_sphere_in_water_um2_per_um3": {"400 to 700 nm": 9.9, "700 to 1350 nm": 5.8}, "mean_interband_ε2_from_800_to_2500_nm": 26}, "ground_state": {"method": "r²SCAN", "program": "dft", "energy_above_hull_meV_per_atom": 67, "magnetic_order": "none"}, "notes_on_the_results": {"notes": ["The DFT code found the electrons' ground state again for the spectrum, with its own PAW datasets, at the structure that an earlier build had relaxed. The spectrum's ε₁ includes, at each photon energy, the part from the empty bands above those that are summed, and from the atoms' cores where their datasets allow that.", "The free electrons' plasma energy is 3.68 eV (3.5 across c and 4.1 along c). The plasmon is given for light polarised along c, where the crystal conducts best. That polarisation's ε₁ first rises through zero at 1.01 eV, but with an ε₂ of 15 that is too damped to count as a plasmon. The lowest zero that is sharp, or has little loss, is the plasmon at 21.33 eV.", "Up to 8 eV, the mean ε₂ of the transitions between bands has local peaks of 50 at 0.6 eV and 24 at 2.6 eV. For light polarised along c, the ε₂ of the transitions between bands is already over 1 at 0.3 eV, the lowest energy that is looked at, so no onset is given. A clear window, in which it stays under 1 just above the plasmon, is looked for only where the plasmon lies under 5 eV.", "At 633 nm, depending on the polarisation, it reflects 46% across c and 52% along c, a contrast of 6 points.", "Between 0.5 and 5 eV, a small sphere of it in water absorbs with its most prominent peak at 1.26 eV, where its cross-section for each volume is 7.1 μm² per μm³ and ε is 1.4 + 17i for the polarisation that absorbs most. By 5 eV that cross-section has risen further, to 52. The sphere's plasmon needs ε₁ near −3.5 and a small ε₂.", "From 3.12 eV to 4.77 eV, ε₁ is negative for one polarisation and positive for another, and that is the widest of several such stretches. But to count as hyperbolic it has to be larger in size than ε₂ in both, and no such range is 0.05 eV wide. Within that stretch it comes nearest at 3.48 eV, where ε is −2.9 + 15i across c and 4.8 + 12i along c."]}, "run_times": {"this_property": ["r²SCAN single point with independent-particle optics (5 atoms, 810 k-points, 39 empty bands, k·p interpolation between 405 of the k-points): 27 s on 16 vCPUs (Intel Xeon)."]}}